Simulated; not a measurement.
{"formula": "Cs2HgGeCl6", "space_group": "Fm-3m", "property": "band gap", "method": {"name": "HSE06, without phonons or spin–orbit coupling, but for the values that name the coupling", "program": "dft", "known_error": "In our tests on 31 oxides and halides of Zn, Cd, Ga, In, Ge, Sn or Sb, HSE06's gap was nearly always narrower than the measured one, by 0.55 eV on average."}, "notes": ["HSE06's band edges were sought on its k-mesh, at points where the ground state's bands lie at or near their edges, and where its own levels pointed to a narrower gap. So a place that symmetry doesn't fix is usually taken from those bands, and is only rough.", "The change that spin–orbit coupling makes to the gap is from HSE06 made self-consistent with it.", "Coordinates of k are in the reciprocal axes of the conventional cell."], "structure": {"cell": {"a": 10.511}, "sites": [["Cs", "8c", 0.25, 0.25, 0.25], ["Hg", "4a", 0, 0, 0], ["Ge", "4b", 0.5, 0.5, 0.5], ["Cl", "24e", 0.2531, 0, 0]], "relaxed_in": "r²SCAN+rVV10", "starting_structure": "a calculated one from the Alexandria database"}, "values": {"band_gap_eV": 1.26, "gap_type": "indirect", "valence_top_at": "X", "conduction_bottom_at": "L", "least_direct_gap_eV": 2.27, "least_direct_gap_at": "near k = (0.71, 0.54, 0.25)", "band_gap_with_spin_orbit_eV": 1.25, "least_direct_gap_with_spin_orbit_eV": 2.27}, "ground_state": {"method": "r²SCAN+rVV10", "program": "dft", "energy_above_hull_meV_per_atom": 29, "band_gap_eV": 0.73, "band_gap_with_spin_orbit_eV": 0.72, "magnetic_order": "none"}, "run_times": {"this_property": ["HSE06 single point with band energies, 2 runs (10 atoms): 9 s (16 k-points, bands at 2 k-points) and 10 s (4×4×4 k-mesh, bands at 1 k-point) on 16 vCPUs.", "HSE06+SOC single point with band energies (10 atoms, 16 k-points, bands at 2 k-points): 88 s on 16 vCPUs (Intel Xeon).", "Together these used 29 vCPU-minutes."]}}